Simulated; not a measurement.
{"formula": "Mg3Pd12Au", "space_group": "P4/mmm", "property": "optical response and colour of a metal", "method": {"name": "r²SCAN", "program": "dft", "known_error": "In our tests on 21 metals, its reflectance near 633 nm missed the measured one by 4 percentage points in the median, but by 19 to 28 in copper, TiN and AuAl₂, and in an earlier test by 38 in VN."}, "notes": ["The spectrum is that of independent particles, without local fields or spin–orbit coupling. The free electrons' damping isn't calculated, but taken as 0.1 eV. The transitions between bands are smeared by 0.1 eV, and their lifetimes, which would smooth peaks and dips, are left out.", "A reflectance is a flat surface's at normal incidence, and the colour is that of its mirror reflection in daylight. They and ε are means over polarisations. The film is free-standing and has that mean ε, and the sunlight is AM1.5G. The sphere is far smaller than the wavelength, and a value for a range is a mean over photon energy.", "The lowest plasmon is taken as the first energy at which ε₁ rises through zero with an ε₂ under 2, or under 5 if that zero is sharp."], "values": {"unscreened_plasma_energy_of_free_electrons_eV": 5.04, "least_unscreened_plasma_energy_over_polarisations_eV": 4.9, "polarisation_of_plasmon_and_onset": "none, as they are those of the mean ε", "lowest_plasmon_eV": null, "interband_onset_eV": null, "reflectance_percent": {"450 nm": 60, "550 nm": 60, "633 nm": 63, "650 nm": 64}, "permittivity_at_633_nm": {"ε1": -8.8, "ε2": 16}, "interband_ε2": {"0.5 eV": 107, "0.75 eV": 55, "1 eV": 32, "1.25 eV": 25, "1.5 eV": 20, "2 eV": 15, "3 eV": 10, "5 eV": 4.7}, "plasmonic_quality_−ε1/ε2_at_633_nm": 0.56, "colour_CIELAB": {"L*": 82, "a*": 3, "b*": 0, "C*": 3}, "sunlight_absorbed_by_an_opaque_piece_percent": 31, "daylight_through_a_10_nm_film_percent": 27, "width_of_hyperbolic_range_eV": 0.0, "absorption_of_a_small_sphere_in_water_um2_per_um3": {"400 to 700 nm": 19, "700 to 1350 nm": 4.3}, "mean_interband_ε2_from_800_to_2500_nm": 42}, "structure": {"cell": {"a": 3.93, "c": 15.799}, "sites": [["Mg", "1a", 0, 0, 0], ["Mg", "2g", 0, 0, 0.2489], ["Pd", "1c", 0.5, 0.5, 0], ["Pd", "1d", 0.5, 0.5, 0.5], ["Pd", "2h", 0.5, 0.5, 0.2483], ["Pd", "4i", 0, 0.5, 0.1244], ["Pd", "4i", 0, 0.5, 0.3723], ["Au", "1b", 0, 0, 0.5]], "relaxed_in": "r²SCAN", "starting_structure": "a calculated one from the Alexandria database"}, "ground_state": {"method": "r²SCAN", "program": "dft", "energy_above_hull_meV_per_atom": 17, "magnetic_order": "none"}, "notes_on_the_results": {"notes": ["The free electrons' plasma energy is 5.04 eV (5.1 across c and 4.9 along c). The mean ε₁ first rises through zero at 7.15 eV, but with an ε₂ of 2.5 that is too damped to count as a plasmon. With such a loss a zero counts only if its width is under a fifth of its energy, and this one's width is more than that energy. The mean ε has no plasmon up to 24 eV.", "The mean ε₂ of the transitions between bands is already over 1 at 0.3 eV, the lowest energy that is looked at, so no onset is given.", "The absorption of a small sphere of it in water has no strong, clear peak between 0.5 and 5 eV, but rises to 107 μm² per μm³ by 5 eV. The sphere's plasmon needs ε₁ near −3.5 and a small ε₂.", "From 7.11 eV to 7.24 eV, ε₁ is negative for one polarisation and positive for another. But to count as hyperbolic it has to be larger in size than ε₂ in both, and no such range is 0.05 eV wide. Within that stretch it comes nearest at 7.19 eV, where ε is 0.02 + 2.5i across c and −0.03 + 2.5i along c."]}, "run_times": {"this_property": ["r²SCAN single point with independent-particle optics (16 atoms, 256 k-points, 128-point k-mesh for the optics, 269 bands, k·p interpolation between the k-points): 2.9 min on 4 vCPUs (AMD EPYC)."]}}